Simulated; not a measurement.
{"formula": "Mn12O7F17", "space_group": "P1", "property": "effective masses", "method": {"name": "r²SCAN+U without spin–orbit coupling or phonons, as the bare bands' conductivity masses, averaged over each edge's carriers at 300 K", "program": "The DFT code and BoltzTraP2 26.3.1"}, "notes": ["A carrier's mass is the harmonic mean over directions.", "The distance to the next band is the least at one k-point, among the states within 0.1 eV of the edge.", "The moments are held in their order, which a real crystal may have lost at 300 K. Another order, even of nearly the same energy, can halve or double a heavy mass.", "Values are capped at 50 mₑ. A heavier mass is only rough, and the interpolation's noise can make it far too light.", "These masses can depend strongly on the U, and with the same U two codes differed by a quarter in one of our tests. Real carriers in such a crystal may hop as small polarons, which are left out.", "The remaining notes are on the crystal's structure and ground state.", "In our tests on five chlorides and bromides, the gap in r²SCAN with a U was up to 1.5 eV too narrow. We have tested no fluoride, whose gap may be several eV too narrow.", "r²SCAN+U can choose the wrong magnetic order, or give one to a crystal that really has none."], "caution": "Some of these results are doubtful; see the notes after them.", "structure": {"cell": {"a": 4.758, "b": 5.691, "c": 15.574, "alpha": 88.52, "beta": 89.84, "gamma": 84.77}, "sites": [["Mn", "1a", 0, 0, 0], ["Mn", "1a", 0.0089, 0.3263, 0.5221], ["Mn", "1a", 0.0197, 0.9746, 0.6784], ["Mn", "1a", 0.0248, 0.285, 0.8519], ["Mn", "1a", 0.0223, 1.0018, 0.3414], ["Mn", "1a", 0.4852, 0.8106, 0.8403], ["Mn", "1a", 0.5092, 0.8252, 0.4981], ["Mn", "1a", 0.4956, 0.8399, 0.175], ["Mn", "1a", 0.5026, 0.5039, 0.3404], ["Mn", "1a", 0.5095, 0.4628, 0.0119], ["Mn", "1a", 0.5294, 0.4846, 0.6785], ["Mn", "1a", 0.9916, 0.2974, 0.1912], ["O", "1a", 0.211, 0.0496, 0.2383], ["O", "1a", 0.2413, 0.0431, 0.9089], ["O", "1a", 0.2854, 0.759, 0.3894], ["O", "1a", 0.3038, 0.7482, 0.7254], ["O", "1a", 0.7762, 0.2677, 0.2916], ["O", "1a", 0.7963, 0.2466, 0.633], ["O", "1a", 0.7926, 0.2494, 0.9477], ["F", "1a", 0.2219, 0.2719, 0.0856], ["F", "1a", 0.258, 0.0301, 0.5777], ["F", "1a", 0.2643, 0.2517, 0.7474], ["F", "1a", 0.2748, 0.2625, 0.4111], ["F", "1a", 0.2555, 0.7694, 0.0617], ["F", "1a", 0.2698, 0.5377, 0.9004], ["F", "1a", 0.283, 0.5408, 0.2333], ["F", "1a", 0.3226, 0.528, 0.5681], ["F", "1a", 0.7317, 0.7485, 0.9541], ["F", "1a", 0.746, 0.5315, 0.4434], ["F", "1a", 0.7551, 0.5065, 0.7894], ["F", "1a", 0.7472, 0.7627, 0.284], ["F", "1a", 0.7409, 0.5279, 0.1284], ["F", "1a", 0.7774, 0.74, 0.6116], ["F", "1a", 0.7704, 0.0376, 0.1046], ["F", "1a", 0.8129, -0.0028, 0.7858], ["F", "1a", 0.8274, 0.0287, 0.4525]], "relaxed_in": "r²SCAN+U (U = 1.7 eV on Mn)", "starting_structure": "a calculated one from the Materials Project"}, "values": {"electron_mass_mₑ": 11, "electron_masses_by_direction_mₑ": {"along [1−10]": 4.0, "at 2° from c": "over 50", "at 10° from [110]": "over 50"}, "electron_density_of_states_mass_mₑ": 8.4, "effective_density_of_conduction_states_at_300_K_per_cm3": 6.1e+20, "distance_to_the_next_conduction_band_of_its_spin_eV": 0.15, "hole_mass_mₑ": 8.9, "hole_masses_by_direction_mₑ": {"along [1−10]": 3.0, "at 11° from [110]": "over 50", "normal to the ab plane": "over 50"}, "hole_density_of_states_mass_mₑ": 8.3, "effective_density_of_valence_states_at_300_K_per_cm3": 6e+20, "distance_to_the_next_valence_band_of_its_spin_eV": 0.15}, "ground_state": {"method": "r²SCAN+U", "program": "dft", "energy_above_hull_meV_per_atom": 41, "magnetic_order": "antiferromagnetic"}, "notes_on_the_results": {"notes": ["Electrons: 3.98 mₑ along [1−10], 140 at 2° from c and 410 at 10° from [110], with a harmonic mean of 11.5. Their density-of-states mass, with all bands and valleys, is 8.43 mₑ. At the edge's own wavevector, the next band of its spin lies 0.17 eV higher. Among the states within 0.1 eV of the edge, that vertical distance falls to about 0.15 eV.", "Holes: 3.02 mₑ along [1−10], 150 at 11° from [110] and 1600 normal to the ab plane, with a harmonic mean of 8.88. Their density-of-states mass, with all bands and valleys, is 8.34 mₑ. At the edge's own wavevector, the next band of its spin lies 0.25 eV lower. Among the states within 0.1 eV of the edge, that vertical distance falls to about 0.15 eV.", "The gap of these bands, 0.76 eV, is well under HSE06's, 1.53, but HSE06 can overstate the gaps of such compounds, so either may be the nearer.", "The magnetic cell is twice as large as the crystal's primitive cell. That folds the bands, so the next band can be the same one, brought from another wavevector."], "on_the_method": {"known_error": "We have no test on magnets or on bands as narrow as its electrons' and holes', whose masses depend strongly on the functional and the U, and whose real carriers often hop as small polarons."}}, "run_times": {"this_property": ["r²SCAN+U single point with band energies, 8 runs (72 atoms, 48 k-points, spin-polarised): from 4.8 min (bands at 38 k-points) to 26 min (bands at 160 k-points) on 16 vCPUs, summing to 1.8 h.", "BoltzTraP2, band interpolation and Boltzmann transport (72 atoms, 14 bands, 290 irreducible k-points): 3 s on 4 vCPUs (Intel Xeon).", "Together these used 29 vCPU-hours."]}}